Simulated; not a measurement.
{"formula": "ZrMoO4", "space_group": "I4_1/amd", "property": "magnetic ground state among collinear orders", "method": {"name": "r²SCAN+U (U = 2.7 eV on Mo)", "program": "dft", "known_error": "On oxides and halides with a U in our tests, it told rightly whether a magnet has a net moment or is an antiferromagnet in 158 of 184, missed measured ordered moments by 0.3 μB on average, and gave an order to 10 of 11 that really have none. Its competing phases and elements may have used any of our builds. Put on one zero, their energies agreed within 0.13 meV per atom in nine of ten, but about one magnetic run in fifty ended in another state."}, "notes": ["The moments are spins alone, and a site's is that within a sphere whose radius is about 0.4 of its atom's shortest bond. That holds only a third to three quarters of a 4d or 5d ion's spin.", "The gap in r²SCAN+U may be too narrow, but a U on Mo or W can also open a gap in a crystal that is really a metal."], "caution": "Some of these results are doubtful; see the notes after them.", "structure": {"origin_choice": 2, "cell": {"a": 5.018, "c": 10.034}, "sites": [["Zr", "4a", 0, 0.75, 0.125], ["Mo", "4b", 0, 0.25, 0.375], ["O", "16f", 0.2562, 0, 0]], "relaxed_in": "r²SCAN+U (U = 2.7 eV on Mo)", "starting_structure": "a calculated one from the Alexandria database"}, "values": {"magnetic_order": "ferromagnetic", "kind_of_order_is_decided_in_this_method": true, "net_moment_μB_per_formula_unit": 2.0, "magnetisation_T": 0.37, "site_moments_μB": {"Mo": 1.31}, "list_of_orders": [{"order": "parallel spins", "energy_meV_per_magnetic_atom": 0}, {"order": "spins opposed in 1/4 of the Mo–Mo pairs at 3.55 Å and half at 5.02 Å", "energy_meV_per_magnetic_atom": 1.4}, {"order": "spins opposed in half of the Mo–Mo pairs at 3.55 Å and all at 5.02 Å", "energy_meV_per_magnetic_atom": 5.0}, {"order": "spins opposed in half of the Mo–Mo pairs at 3.55 Å and none at 5.02 Å", "energy_meV_per_magnetic_atom": 8.4}, {"order": "spins opposed in all of the Mo–Mo pairs at 3.55 Å and none at 5.02 Å", "energy_meV_per_magnetic_atom": 17.8}]}, "ground_state": {"method": "r²SCAN+U", "program": "dft", "energy_above_hull_meV_per_atom": 46}, "notes_on_the_results": {"notes": ["By their coarse meshes of k-points, the list's energies can be several meV off.", "This is the lowest state found from seven collinear starts. The list's distances and energies, per Mo, are from rougher runs with fewer k-points, on the structure relaxed from parallel spins. With the full k-points, and relaxed only where that promised a gain, the best other state lies 1.4 meV per Mo higher. The gap depends on the magnetic order: on the k-points of the final runs in r²SCAN+U, an order with opposed spins at +1.4 meV per Mo has a gap about 0.4 eV wider than the given order's. The list leaves out further states, from +10.9 up.", "The electrons with a U may settle in several states, and this is the lowest that a search found in this cell.", "A U works against bonds between atoms of Mo or W, and favours moments in their place. In our tests the U stretched the Mo–Mo pairs of four halides 0.6 to 0.7 Å beyond their measured lengths, which r²SCAN alone missed by 0.2 to 0.3. It stretched two other crystals' by 0.2, and left several as they were. In this crystal, atoms of Mo or W have moments, and their polyhedra share edges or faces. Not all such neighbours really bond. But if these do, their moments, their couplings and the gap may be false, and a form with shorter bonds may be more stable. An oxide may also seem much more stable than it is: of 36 with such moments, the U lowered the energy above the hull in 28, and by over 100 meV per atom in 11."]}}